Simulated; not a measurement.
{"formula": "C8H12FeK2N12", "space_group": "R-3", "property": "magnetic ground state among collinear orders", "method": {"name": "r²SCAN+rVV10", "program": "dft", "known_error": "On insulators without a U in our tests, it told rightly whether a magnet has a net moment or is an antiferromagnet in 124 of 135, missed measured ordered moments by 0.4 μB on average, and gave an order to 9 of 22 that really have none. Its competing phases and elements may have used one too. Put on one zero, their energies agreed within 0.13 meV per atom in nine of ten, but about one magnetic run in fifty ended in another state."}, "notes": ["The gap in r²SCAN+rVV10 is typically 20 to 30% too narrow, by our tests."], "values": {"magnetic_order": "none", "kind_of_order_is_decided_in_this_method": true, "net_moment_μB_per_formula_unit": 0.0}, "structure": {"cell": {"a": 8.243, "c": 20.991}, "sites": [["K", "6c", 0, 0, 0.1787], ["Fe", "3a", 0, 0, 0], ["C", "6c", 0, 0, 0.4119], ["C", "18f", 0.0711, 0.2125, 0.9484], ["N", "18f", 0.0083, 0.5616, 0.4183], ["N", "18f", 0.0316, 0.1749, 0.4127], ["H", "18f", 0.0501, 0.5492, 0.0782], ["H", "18f", 0.0741, 0.8, 0.5956]], "relaxed_in": "r²SCAN+rVV10", "starting_structure": "a calculated one from the Materials Cloud three-dimensional crystals database, as copied in the data set Massive Atomic Diversity"}, "ground_state": {"method": "r²SCAN+rVV10", "program": "dft", "energy_above_hull_meV_per_atom": 56}, "notes_on_the_results": {"notes": ["No moments survive from a start with parallel spins."]}}